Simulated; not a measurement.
{"formula": "Cs5AgBi2", "space_group": "R-3m", "property": "refractive index and optical absorption", "method": {"name": "r²SCAN with spin–orbit coupling, by independent particles, with the shift that would give HSE06's gap without the coupling, and without excitons, local fields or phonons", "program": "dft", "known_error": "In our tests it missed 15 measured gaps of compounds of Tl, Pb or Bi by 0.4 eV on average, mostly too low, and eight refractive indices were 4% too high."}, "notes": ["Each transition is smeared by 0.1 eV, which limits how well an onset is placed.", "The remaining notes are on the crystal's structure and ground state.", "With spin–orbit coupling a gap in r²SCAN+rVV10 is usually too narrow, so it needn't be nearer the real one than the gap without."], "caution": "The crystal's structure or ground state is in some doubt; see the notes after the results.", "structure": {"cell": {"a": 6.504, "c": 30.578}, "sites": [["Cs", "3a", 0, 0, 0], ["Cs", "6c", 0, 0, 0.1385], ["Cs", "6c", 0, 0, 0.2836], ["Ag", "3b", 0, 0, 0.5], ["Bi", "6c", 0, 0, 0.4104]], "relaxed_in": "r²SCAN+rVV10", "starting_structure": "a calculated one from the Alexandria database"}, "values": {"refractive_index_at_long_wavelengths": 2.8, "electronic_permittivity": 7.84, "refractive_index_at_589_nm": 3.32, "refractive_index_at_589_nm_by_polarisation": {"across c": 3.17, "along c": 3.62}, "birefringence_at_long_wavelengths": 0.398, "birefringence_at_589_nm": 0.449, "abbe_number": null, "onset_of_direct_absorption_at_1_per_μm_eV": 1.32, "onset_above_band_gap_eV": 0.52, "onset_of_direct_absorption_at_10_per_μm_eV": 1.63, "direct_absorption_at_589_nm_per_μm": 26, "efficiency_of_an_ideal_solar_cell_0.5_μm_thick_by_direct_absorption_percent": 17.1}, "ground_state": {"method": "r²SCAN+rVV10", "program": "dft", "energy_above_hull_meV_per_atom": 0, "magnetic_order": "none"}, "notes_on_the_results": {"notes": ["Every transition is moved up by 0.07 eV, which without the coupling would make the least direct gap 1.49 eV, as in HSE06. The coupling narrows r²SCAN's least direct gap by 0.33 eV, to 1.09 eV, which the shift makes 1.16 eV. It narrows r²SCAN's band gap by 0.19 eV, and the same change turns the 1.00 eV in HSE06 into 0.81 eV.", "The polarisations' onsets lie close together: their spread, from where one reaches 1 per μm to where all do, is 0.02 eV.", "Up to 8 eV, the mean ε₂, smoothed by 0.1 eV, has peaks of 12 at 2.6 eV and 7.0 at 4.1 eV.", "Light of 589 nm lies above the direct gap, so the index there is the real part of a complex one, which we haven't tested and which can change fast with the wavelength. The mean index doesn't rise from 656 nm to 486, where it is 3.49 and 3.18, so it has no Abbe number.", "Sunlight (AM1.5G) offers 54.1 mA/cm² above the band gap of 0.81 eV, of which a film 500 nm thick on a mirror, with no reflection at its front, absorbs 36.3 by direct transitions. With only the radiative loss of a perfect absorber with that gap, a film's efficiency would be 17.1%. With so indirect a gap a real film also absorbs with a phonon's help, as silicon does, and could be far more efficient.", "Without the coupling, by the same functional and shift, absorption would reach 1 per μm at 1.63 eV, which is 0.63 eV above its band gap of 1.00 eV; at 589 nm the absorption would be 21 per μm and the index 3.87; a film's efficiency would be 16.3%.", "The remaining notes are on the crystal's structure and ground state.", "At its size, the gap in r²SCAN+rVV10 is typically 20 to 40% too narrow, by our tests, and can be under half the real one."]}, "run_times": {"this_property": ["r²SCAN single point, 2 runs (8 atoms): 9 s (36 k-points) and 14 s (108 k-points) on 4 vCPUs (Intel Xeon).", "r²SCAN single point with band energies, 3 runs (8 atoms, 64 k-points): from 14 s (bands at 11 k-points) to 28 s (bands at 51 k-points) on 4 vCPUs (Intel Xeon), summing to 60 s.", "HSE06 single point with band energies (8 atoms, 49 k-points, bands at 4 k-points): 19 s on 16 vCPUs (AMD EPYC).", "r²SCAN+SOC single point with band energies (8 atoms, 49 k-points, with a search for the band edges over many further k-points): 10 s on 16 vCPUs (AMD EPYC).", "r²SCAN+SOC single point with independent-particle optics (8 atoms, 108 k-points, 2,916-point k-mesh for the optics, 218 bands): 4.0 min on 16 vCPUs (AMD EPYC).", "r²SCAN single point with independent-particle optics (8 atoms, 108 k-points, 2,916-point k-mesh for the optics, 109 bands): 30 s on 16 vCPUs (AMD EPYC).", "r²SCAN single point with independent-particle optics (8 atoms, 108 k-points, 109 bands, k·p interpolation between the k-points): 33 s on 4 vCPUs (Intel Xeon).", "Together these used 87 vCPU-minutes."]}}